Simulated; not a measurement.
{"material": "amorphous SiO₂/largely crystalline HfO₂ with an oxide layer of 50% La and 50% Lu", "family": "dipole layers between amorphous silica and largely crystalline hafnia", "design": {"dopant": "La", "codopant": "Lu", "share": 50}, "added_cations_1e14_per_cm2": {"La": 3.63, "Lu": 3.63}, "method": "Learned potentials made this structure. NEP89 quenched the two films, and PET-MAD relaxed them, and then, with every mass set to 25 u, melted the middle of the stack at 5000 K, held it at 3200 K for 4.5 ps, cooled it to 1400 K in 9 ps and then to 100 K, and relaxed it. r²SCAN at 500 eV (PAW, Γ point, dipole correction) then relaxed it for up to 12 steps, towards 0.12 eV/Å. Atoms tagged 0 stayed where the potentials put them, and those tagged 2 moved as one body. The undoped stacks' and crystalline oxides' values were calculated beforehand in the DFT code, with the same PAW files. A threshold shift is the vacuum step of a blank, which is the same stack with a layer of HfO₂, less this stack's.", "check_against_measurements": "This method missed its check: for six elements, differences between mean shifts were 0.32 V off, where 0.25 was allowed and predicting no change gives 0.44. That supports a large change's direction, and not its size. The other quantities are unchecked. No measured shift was compared for Lu.", "limits": "There is no silicon channel, gate metal or fixed charge, and the layer was put at the interface by hand. The potentials have no explicit long-range electrostatics. PET-MAD's energies favour large dipoles more than r²SCAN's do, so it probably exaggerates differences between layers. The slab's free faces can set its gap. The melt's height is fixed by an assumed volume for each oxide, which the added thickness mostly repeats.", "note": "This is one small glass. Its step scatters from glass to glass by 0.6 to 1.2 V, depending on the layer, so only the mean of many is a prediction. A state's shares are as the DFT code divides it among the atoms, and another division would give other shares.", "zero_of_the_shifts": "The blank only adds HfO₂ to HfO₂, which should shift nothing, yet its vacuum step lies 0.26 ± 0.05 V from that of the stack with no layer, for an unknown cause. So the zero of these shifts is unsure by about that much, and those from the blank were mostly more negative than the measured ones.", "threshold_shift_of_all_cells_V": {"mean": -0.413, "standard_error": 0.068, "cells": 128, "mean_from_the_stack_with_no_layer": -0.148}, "r2SCAN": {"vacuum_step_hafnia_less_silica_eV": -2.168, "slab_gap_eV": 3.69, "highest_filled_state_shares": {"O": 0.89, "Si": 0.01, "Hf": 0.01, "Lu": 0.08, "La": 0.01}, "lowest_empty_state_shares": {"O": 0.39, "Si": 0.0, "Hf": 0.61, "Lu": 0.0, "La": 0.0}, "threshold_shift_V": 0.878, "largest_force_left_eV_per_angstrom": 0.118, "dopants": {"La": {"effective_coordination_number": 4.8, "oxygen_bond_angstrom": 2.393, "share_of_its_oxygens_on_Si": 0.56, "share_of_its_oxygens_on_Hf": 0.44}, "Lu": {"effective_coordination_number": 4.82, "oxygen_bond_angstrom": 2.166, "share_of_its_oxygens_on_Si": 0.53, "share_of_its_oxygens_on_Hf": 0.47}}, "Si_O_Si_bridges": 40, "oxygens_on_one_Si": 16, "O_O_bonds": 0}, "structure_from_the_learned_potentials": {"cell_angstrom": [10.5, 10.5, 30.0], "elements": "O Si O Si O O O Si Si Si Si O O O O O O O Si O O O O O O O O Si Si O O O Si Si Si Si O O O O O Si O Si Si O O Si O O O Si Si Si O O Si O O O O O O O O O O Si Si O O Si O O O Hf Hf O O O O Hf Hf O O Hf O O O Hf Hf O Hf O O O O O O Hf Hf Hf O Hf Hf O O O O O O O O O Hf Hf Hf O O O O Hf Hf O O O Hf O O Hf O Hf Hf O Hf O O O O Hf O O O O Lu La O Lu Lu O O O O La O O Lu O La O La O O O", "tags": "00011100100010000111001100100010110000110000111000011111110011111011111012211122112222122111112111222211121111111112222122222211112121212212222211111111111111111111", "positions_angstrom": [[5.39, 8.342, 6.088], [2.246, 3.444, 6.172], [2.34, 6.485, 8.156], [3.629, 9.046, 11.116], [9.044, 5.345, 10.873], [1.046, 5.897, 18.842], [1.194, 2.421, 5.454], [0.856, 8.887, 6.67], [7.836, 4.394, 10.32], [4.861, 2.137, 6.786], [2.404, 6.354, 6.527], [0.125, 1.775, 7.78], [9.657, 9.486, 10.622], [1.341, 10.381, 6.233], [5.27, 7.155, 8.404], [6.27, 3.005, 6.798], [5.158, 4.375, 8.647], [3.523, 3.079, 10.492], [10.002, 9.643, 12.192], [6.575, 4.914, 11.187], [3.773, 2.955, 5.88], [7.704, 4.504, 8.682], [8.663, 9.472, 13.165], [3.404, 0.153, 10.73], [3.962, 6.274, 6.158], [1.108, 8.76, 8.268], [2.558, 8.115, 10.29], [6.443, 4.4, 7.651], [5.823, 9.786, 6.702], [7.312, 9.922, 6.113], [7.459, 0.304, 10.54], [1.628, 7.661, 5.932], [7.147, 3.565, 16.066], [6.191, 8.256, 16.097], [0.986, 2.712, 8.76], [5.941, 8.342, 9.259], [6.418, 5.698, 6.659], [5.719, 9.681, 8.33], [0.6, 8.524, 12.518], [3.479, 8.935, 12.713], [4.353, 1.982, 8.338], [0.433, 1.247, 6.276], [5.031, 0.62, 6.228], [8.786, 10.09, 6.666], [8.486, 8.285, 14.275], [5.112, 8.525, 10.64], [0.122, 2.934, 14.836], [1.553, 7.498, 9.17], [9.752, 8.802, 6.403], [9.444, 0.815, 5.814], [1.853, 4.984, 5.837], [2.762, 1.663, 10.887], [0.105, 5.113, 10.476], [4.923, 5.481, 16.186], [0.071, 0.554, 12.706], [2.5, 1.876, 12.438], [7.178, 1.782, 11.128], [5.925, 2.351, 10.307], [0.121, 3.906, 9.407], [8.699, 10.322, 8.281], [7.527, 8.317, 9.59], [7.318, 1.948, 16.061], [7.061, 1.747, 12.704], [0.443, 6.592, 9.88], [1.475, 1.708, 9.915], [2.088, 3.343, 7.771], [0.914, 4.93, 11.861], [8.342, 9.743, 9.731], [4.758, 3.038, 9.476], [8.331, 2.878, 10.715], [6.092, 6.645, 16.364], [5.295, 6.881, 6.802], [6.883, 8.365, 14.624], [7.761, 0.518, 24.542], [7.433, 9.268, 22.728], [5.148, 2.212, 20.087], [7.082, 7.688, 19.024], [9.168, 3.841, 20.143], [10.202, 0.523, 24.491], [4.905, 9.274, 22.532], [3.879, 3.931, 19.75], [4.797, 5.608, 20.446], [1.071, 4.018, 23.017], [2.51, 4.016, 24.543], [4.952, 7.522, 24.49], [8.907, 5.768, 24.117], [6.768, 2.443, 18.99], [7.761, 4.018, 24.546], [2.184, 2.268, 22.729], [0.122, 2.316, 20.225], [7.524, 4.348, 19.136], [1.043, 4.082, 20.915], [1.103, 2.003, 16.395], [2.915, 9.538, 19.544], [2.511, 0.517, 24.543], [8.681, 6.839, 13.55], [8.555, 6.268, 19.465], [0.888, 0.537, 20.928], [7.433, 2.269, 22.73], [3.656, 5.767, 24.118], [3.657, 9.266, 24.117], [6.321, 4.019, 23.018], [0.565, 7.611, 20.838], [10.26, 5.625, 20.402], [9.981, 9.604, 20.366], [2.183, 9.268, 22.729], [1.881, 0.274, 17.274], [6.016, 7.525, 20.874], [0.949, 2.696, 18.457], [5.662, 0.402, 20.854], [9.907, 0.591, 16.373], [6.2, 4.06, 20.893], [2.332, 3.599, 16.321], [9.296, 0.917, 19.572], [3.667, 10.045, 17.685], [1.07, 0.518, 23.018], [8.907, 2.268, 24.119], [10.202, 4.023, 24.487], [10.156, 2.275, 22.533], [6.056, 5.811, 18.917], [7.762, 7.518, 24.542], [1.071, 7.518, 23.015], [8.906, 9.268, 24.118], [2.511, 7.516, 24.541], [10.155, 9.277, 22.531], [10.155, 5.777, 22.532], [4.603, 9.101, 20.525], [1.668, 9.077, 15.003], [5.362, 8.939, 18.728], [1.856, 7.737, 19.154], [2.183, 5.766, 22.728], [0.486, 9.361, 16.56], [6.321, 7.518, 23.017], [2.311, 8.19, 17.268], [6.32, 0.517, 23.016], [4.391, 1.192, 18.506], [7.434, 5.767, 22.731], [10.202, 7.523, 24.488], [3.466, 7.123, 20.257], [3.656, 2.267, 24.119], [4.906, 2.274, 22.534], [4.951, 4.022, 24.49], [4.952, 0.519, 24.489], [4.905, 5.776, 22.533], [2.405, 4.343, 18.216], [6.603, 5.684, 13.248], [7.528, 4.093, 14.581], [2.079, 10.465, 13.437], [2.972, 7.423, 15.286], [4.739, 8.995, 16.104], [0.164, 8.907, 18.605], [9.511, 8.406, 15.496], [8.074, 4.178, 17.251], [7.79, 0.582, 17.886], [5.599, 4.031, 16.424], [7.304, 8.727, 17.191], [0.272, 6.568, 13.083], [8.129, 9.102, 19.867], [2.204, 3.701, 13.962], [2.334, 1.381, 14.964], [8.832, 1.704, 14.113], [3.656, 5.866, 17.089], [1.608, 6.065, 14.509], [4.5, 5.7, 14.608]]}, "structure_after_r2SCAN": {"cell_angstrom": [10.5, 10.5, 30.0], "elements": "O Si O Si O O O Si Si Si Si O O O O O O O Si O O O O O O O O Si Si O O O Si Si Si Si O O O O O Si O Si Si O O Si O O O Si Si Si O O Si O O O O O O O O O O Si Si O O Si O O O Hf Hf O O O O Hf Hf O O Hf O O O Hf Hf O Hf O O O O O O Hf Hf Hf O Hf Hf O O O O O O O O O Hf Hf Hf O O O O Hf Hf O O O Hf O O Hf O Hf Hf O Hf O O O O Hf O O O O Lu La O Lu Lu O O O O La O O Lu O La O La O O O", "tags": "00011100100010000111001100100010110000110000111000011111110011111011111012211122112222122111112111222211121111111112222122222211112121212212222211111111111111111111", "positions_angstrom": [[5.39, 8.342, 6.088], [2.246, 3.444, 6.172], [2.34, 6.485, 8.156], [3.625, 9.097, 11.055], [9.04, 5.378, 10.853], [0.829, 5.655, 19.042], [1.194, 2.421, 5.454], [0.856, 8.887, 6.67], [7.843, 4.4, 10.32], [4.861, 2.137, 6.786], [2.404, 6.354, 6.527], [0.125, 1.775, 7.78], [9.609, 9.395, 10.682], [1.341, 10.381, 6.233], [5.27, 7.155, 8.404], [6.27, 3.005, 6.798], [5.158, 4.375, 8.647], [3.6, 3.006, 10.586], [9.805, 9.523, 12.28], [6.581, 4.878, 11.211], [3.773, 2.955, 5.88], [7.704, 4.504, 8.682], [8.443, 9.235, 13.21], [3.475, 0.167, 10.566], [3.962, 6.274, 6.158], [1.108, 8.76, 8.268], [2.558, 8.131, 10.269], [6.443, 4.4, 7.651], [5.823, 9.786, 6.702], [7.312, 9.922, 6.113], [7.513, 0.31, 10.563], [1.628, 7.661, 5.932], [6.909, 3.306, 16.285], [6.038, 8.014, 16.276], [0.986, 2.712, 8.76], [5.941, 8.342, 9.259], [6.418, 5.698, 6.659], [5.719, 9.681, 8.33], [0.445, 8.452, 12.661], [3.386, 9.04, 12.633], [4.353, 1.982, 8.338], [0.433, 1.247, 6.276], [5.031, 0.62, 6.228], [8.786, 10.09, 6.666], [8.316, 8.07, 14.363], [5.11, 8.542, 10.632], [-0.195, 2.716, 15.002], [1.553, 7.498, 9.17], [9.752, 8.802, 6.403], [9.444, 0.815, 5.814], [1.853, 4.984, 5.837], [2.774, 1.6, 10.901], [0.097, 5.096, 10.478], [4.775, 5.286, 16.389], [-0.185, 0.435, 12.853], [2.418, 1.655, 12.456], [7.218, 1.803, 11.098], [6.013, 2.351, 10.203], [0.121, 3.906, 9.407], [8.699, 10.322, 8.281], [7.524, 8.31, 9.58], [7.034, 1.684, 16.254], [7.012, 1.797, 12.672], [0.486, 6.577, 9.931], [1.489, 1.743, 9.932], [2.088, 3.343, 7.771], [0.841, 4.827, 11.891], [8.347, 9.725, 9.729], [4.772, 3.024, 9.479], [8.378, 2.9, 10.729], [5.95, 6.427, 16.676], [5.295, 6.881, 6.802], [6.726, 8.094, 14.795], [7.485, 0.27, 24.74], [7.157, 9.02, 22.927], [4.898, 1.961, 20.257], [6.853, 7.429, 19.186], [8.95, 3.591, 20.326], [9.926, 0.275, 24.689], [4.628, 9.026, 22.73], [3.636, 3.687, 19.912], [4.542, 5.359, 20.632], [0.794, 3.77, 23.216], [2.234, 3.769, 24.742], [4.675, 7.275, 24.689], [8.631, 5.52, 24.316], [6.528, 2.192, 19.209], [7.485, 3.77, 24.744], [1.908, 2.02, 22.928], [-0.096, 2.069, 20.401], [7.286, 4.099, 19.36], [0.798, 3.835, 21.126], [0.842, 1.787, 16.53], [2.702, 9.297, 19.704], [2.235, 0.269, 24.742], [8.542, 6.62, 13.657], [8.325, 6.011, 19.655], [0.657, 0.292, 21.132], [7.157, 2.022, 22.928], [3.379, 5.52, 24.317], [3.38, 9.019, 24.315], [6.044, 3.772, 23.217], [0.324, 7.371, 21.03], [10.03, 5.38, 20.582], [9.742, 9.363, 20.547], [1.907, 9.02, 22.927], [1.731, 0.062, 17.349], [5.783, 7.279, 21.065], [0.738, 2.438, 18.64], [5.402, 0.162, 21.054], [9.697, 0.359, 16.591], [5.942, 3.818, 21.101], [2.027, 3.41, 16.44], [9.058, 0.678, 19.799], [3.472, 9.784, 17.846], [0.794, 0.27, 23.216], [8.631, 2.021, 24.317], [9.926, 3.776, 24.686], [9.88, 2.027, 22.732], [5.816, 5.559, 19.132], [7.486, 7.27, 24.741], [0.795, 7.27, 23.214], [8.63, 9.02, 24.316], [2.235, 7.269, 24.74], [9.879, 9.029, 22.73], [9.878, 5.529, 22.73], [4.382, 8.85, 20.703], [1.554, 8.85, 15.157], [5.15, 8.692, 18.91], [1.618, 7.512, 19.351], [1.907, 5.519, 22.927], [0.325, 9.143, 16.699], [6.044, 7.27, 23.216], [2.081, 7.935, 17.459], [6.044, 0.27, 23.215], [4.186, 0.929, 18.676], [7.158, 5.519, 22.93], [9.926, 7.275, 24.686], [3.228, 6.888, 20.459], [3.38, 2.019, 24.318], [4.63, 2.026, 22.733], [4.675, 3.774, 24.688], [4.676, 0.272, 24.688], [4.628, 5.529, 22.732], [2.169, 4.104, 18.351], [6.491, 5.373, 13.357], [7.314, 3.839, 14.815], [1.865, 10.249, 13.519], [2.762, 7.122, 15.518], [4.572, 8.728, 16.272], [-0.031, 8.717, 18.781], [9.342, 8.263, 15.574], [7.84, 3.888, 17.484], [7.586, 0.343, 18.086], [5.372, 3.806, 16.634], [7.128, 8.53, 17.373], [0.14, 6.445, 13.109], [7.907, 8.833, 20.045], [1.848, 3.424, 14.022], [2.005, 1.218, 15.028], [8.553, 1.469, 14.274], [3.461, 5.627, 17.257], [1.446, 5.85, 14.542], [4.421, 5.595, 14.814]]}, "run_times": ["melt and quench of 2 cells with the learned potential PET-MAD, 64 runs (164 atoms): 2,017 to 5,329 s each on 4 vCPUs (AMD EPYC, Intel Xeon).", "r²SCAN relaxation, 128 runs (164 atoms): 129 to 757 s each on 16 vCPUs (AMD EPYC, Intel Xeon).", "HSE06 single point, 4 runs (164 atoms): 446 to 732 s each on 16 vCPUs (AMD EPYC, Intel Xeon)."]}